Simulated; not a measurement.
{"formula": "AgBr2", "space_group": "C2/m", "property": "optical response and colour of a metal", "method": {"name": "r²SCAN+rVV10", "program": "dft", "known_error": "In our tests on 21 metals, its reflectance near 633 nm missed the measured one by 4 percentage points in the median, but by 19 to 28 in copper, TiN and AuAl₂, and in an earlier test by 38 in VN."}, "notes": ["The spectrum is that of independent particles, without local fields or spin–orbit coupling. The free electrons' damping isn't calculated, but taken as 0.1 eV. The transitions between bands are smeared by 0.1 eV, and their lifetimes, which would smooth peaks and dips, are left out.", "A reflectance is a flat surface's at normal incidence, and the colour is that of its mirror reflection in daylight. They and ε are means over polarisations. The film is free-standing and has that mean ε, and the sunlight is AM1.5G. The sphere is far smaller than the wavelength, and a value for a range is a mean over photon energy.", "r²SCAN+rVV10 puts the filled d bands of Ag too high, so any transitions from them begin too low, in a true metal by some tenths of an eV. Local fields would change ε most for light polarised perpendicular to its layers.", "The lowest plasmon is taken as the first energy at which ε₁ rises through zero with an ε₂ under 2, or under 5 if that zero is sharp. The strongest peak of energy loss can lie far higher."], "caution": "The crystal's structure or ground state is in some doubt; see the notes after the results.", "values": {"unscreened_plasma_energy_of_free_electrons_eV": 3.31, "least_unscreened_plasma_energy_over_polarisations_eV": 0.4, "polarisation_of_plasmon_and_onset": "in the direction in which the crystal conducts best", "lowest_plasmon_eV": 3.02, "interband_onset_eV": 0.87, "width_of_clear_window_above_plasmon_eV": 0.63, "reflectance_percent": {"450 nm": 29, "550 nm": 40, "633 nm": 43, "650 nm": 43}, "permittivity_at_633_nm": {"ε1": -2.4, "ε2": 4.3}, "interband_ε2": {"0.5 eV": 0.01, "0.75 eV": 0.5, "1 eV": 2.3, "1.25 eV": 5.3, "1.5 eV": 8.1, "2 eV": 3.8, "3 eV": 0.93, "5 eV": 0.8}, "plasmonic_quality_−ε1/ε2_at_633_nm": 0.56, "colour_CIELAB": {"L*": 70, "a*": -3, "b*": 15, "C*": 15}, "sunlight_absorbed_by_an_opaque_piece_percent": 62, "daylight_through_a_10_nm_film_percent": 77, "width_of_hyperbolic_range_eV": 1.08, "absorption_of_a_small_sphere_in_water_um2_per_um3": {"400 to 700 nm": 33, "700 to 1350 nm": 8.2}, "mean_interband_ε2_from_800_to_2500_nm": 3.3}, "structure": {"cell": {"a": 7.36, "b": 3.737, "c": 6.892, "beta": 120.53}, "sites": [["Ag", "2a", 0, 0, 0], ["Br", "4i", 0.5017, 0, 0.2634]], "relaxed_in": "r²SCAN+rVV10", "starting_structure": "a calculated one, made by putting other elements into a structure from the Materials Project or the Crystallography Open Database and relaxing it with the learned potential PET-OMat"}, "ground_state": {"method": "r²SCAN+rVV10", "program": "dft", "energy_above_hull_meV_per_atom": 8, "magnetic_order": "none"}, "notes_on_the_results": {"notes": ["The free electrons' plasma energy is 3.31 eV (5.0 along c, 2.9 along b and 0.4 perpendicular to the bc plane). The plasmon is given for light polarised in the direction in which the crystal conducts best. That polarisation's ε₁ first rises through zero at 1.59 eV, but with an ε₂ of 6.4 that is too damped to count as a plasmon. The lowest zero that is sharp, or has little loss, is the plasmon at 3.02 eV.", "Up to 8 eV, the mean ε₂ of the transitions between bands has local peaks of 8.4 at 1.6 eV, 0.79 at 3.7 eV and 6.5 at 7.5 eV. For light polarised in the direction in which the crystal conducts best, the ε₂ of the transitions between bands first reaches 1 at 0.87 eV. It stays under 1 from the plasmon up to 3.65 eV, which is a clear window of 0.63 eV.", "At 633 nm, by axis, ε is −5.5 + 7.5i along c, −5.4 + 5.5i along b and 3.7 + 0.09i perpendicular to the bc plane. Depending on the polarisation, the reflectance runs from 10 to 61%, a contrast of 51 points.", "Between 0.5 and 5 eV, a small sphere of it in water absorbs with its most prominent peak at 2.54 eV, where its cross-section for each volume is 80 μm² per μm³ and ε is −3.1 + 1.2i for the polarisation that absorbs most. The sphere's plasmon needs ε₁ near −3.5 and a small ε₂.", "From 0.3 eV, the lowest energy that is looked at, to 1.38 eV the crystal is hyperbolic: ε₁ is negative for one polarisation and positive for another, and in both larger in size than ε₂. The loss matters least at 0.73 eV, where ε is −38 + 6.5i along c and 3.9 + 0.35i perpendicular to the bc plane. Its upper end is set by the negative ε₁, and just beyond it ε is −4.1 + 4.1i along c. The next widest such range is from 2.05 to 2.81 eV.", "The remaining notes are on the crystal's structure and ground state.", "Learned potentials relaxed some other structures of this formula and put them higher, and DFT didn't calculate them, so one may still be lower.", "By the formula's charges, there are holes on its Ag or its anions, which r²SCAN+rVV10 may spread too far. So the real crystal may have moments or a gap, as most other salts with such holes do in our calculations."]}, "run_times": {"this_property": ["r²SCAN+rVV10 single point with independent-particle optics (3 atoms, 768 k-points, 41 bands, k·p interpolation between the k-points): 63 s on 4 vCPUs (Intel Xeon)."]}}